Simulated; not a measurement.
{"formula": "Ca3Ga2As4", "space_group": "Pnnm", "property": "electric field gradients and quadrupole couplings", "method": {"name": "r²SCAN", "program": "dft", "known_error": "In our tests on 74 crystals, 83 quadrupole couplings of various elements lay typically 10% from the measured ones, and within 25% four times in five, though small ones can be far off."}, "notes": ["The gradients are for atoms at rest. Vzz is the tensor's principal value of largest size. A coupling is the size of eQVzz/h, for the isotope's tabulated quadrupole moment Q (Stone, IAEA, INDC(NDS)-0833, 2021). A site's number counts its element's sites in the structure's order."], "caution": "Some of these results are doubtful; see the notes after them.", "values": {"sites": {"Ca1": {"Vzz_1e21_V_per_m2": -1.7, "asymmetry": 0.81, "isotope": "43Ca", "quadrupole_coupling_size_MHz": 1.68, "highest_NQR_line_MHz": 0.335}, "Ca2": {"Vzz_1e21_V_per_m2": 1.85, "asymmetry": 0.23, "isotope": "43Ca", "quadrupole_coupling_size_MHz": 1.82, "highest_NQR_line_MHz": 0.389}, "Ga": {"Vzz_1e21_V_per_m2": -2.43, "asymmetry": 0.6, "isotope": "69Ga", "quadrupole_coupling_size_MHz": 10.1, "highest_NQR_line_MHz": 5.32}, "As1": {"Vzz_1e21_V_per_m2": -13.3, "asymmetry": 0.88, "Vzz_axis": "at 86° to its shortest bond (to Ga)", "isotope": "75As", "quadrupole_coupling_size_MHz": 100, "highest_NQR_line_MHz": 56.3}, "As2": {"Vzz_1e21_V_per_m2": -17.8, "asymmetry": 0.39, "Vzz_axis": "along c", "isotope": "75As", "quadrupole_coupling_size_MHz": 134, "highest_NQR_line_MHz": 68.6}}}, "structure": {"cell": {"a": 6.591, "b": 15.734, "c": 4.156}, "sites": [["Ca", "2a", 0, 0, 0], ["Ca", "4g", 0.2853, 0.1966, 0], ["Ga", "4g", 0.1329, 0.4142, 0], ["As", "4g", 0.2432, 0.8343, 0], ["As", "4g", 0.2379, 0.5665, 0]], "relaxed_in": "r²SCAN", "starting_structure": "a calculated one from the Alexandria database"}, "ground_state": {"method": "r²SCAN", "program": "dft", "energy_above_hull_meV_per_atom": 0, "magnetic_order": "none"}, "notes_on_the_results": {"notes": ["By Löwdin's projections, As1's p orbital along the axis of Vzz holds 1.50 electrons, and the two across it 1.25 each on average; As2's p orbital along the axis of Vzz holds 1.52 electrons, and the two across it 1.23 each on average. These counts move charge from anions to cations, so they compare only between sites with like neighbours, and to about 0.03 electron. In our tests such counts followed large changes of a gradient, but not always those of about 10%.", "Where the asymmetry is near 1, Vzz's sign and axis say little.", "The remaining notes are on the crystal's structure and ground state.", "Learned potentials relaxed some other structures of this formula and put them higher, and DFT didn't calculate them, so one may still be lower.", "At its size, the gap in r²SCAN is typically 20 to 40% too narrow, by our tests, and can be under half the real one."]}, "run_times": {"this_property": ["r²SCAN single point with electric field gradients (18 atoms, 100 k-points): 26 s on 4 vCPUs (AMD EPYC).", "r²SCAN single point (18 atoms, 100 k-points): 43 s on 4 vCPUs (AMD EPYC).", "Together these used 4.6 vCPU-minutes."]}}